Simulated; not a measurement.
{"formula": "SrPd2AsP", "space_group": "I4/mmm", "property": "optical response and colour of a metal", "method": {"name": "r²SCAN", "program": "dft", "known_error": "In our tests on 21 metals, its reflectance near 633 nm missed the measured one by 4 percentage points in the median, but by 19 to 28 in copper, TiN and AuAl₂, and in an earlier test by 38 in VN."}, "notes": ["The spectrum is that of independent particles, without local fields or spin–orbit coupling. The free electrons' damping isn't calculated, but taken as 0.1 eV. The transitions between bands are smeared by 0.1 eV, and their lifetimes, which would smooth peaks and dips, are left out.", "A reflectance is a flat surface's at normal incidence, and the colour is that of its mirror reflection in daylight. They and ε are means over polarisations. The film is free-standing and has that mean ε, and the sunlight is AM1.5G. The sphere is far smaller than the wavelength, and a value for a range is a mean over photon energy.", "The lowest plasmon is taken as the first energy at which ε₁ rises through zero with an ε₂ under 2, or under 5 if that zero is sharp. The strongest peak of energy loss can lie far higher. Over 8 eV ε₁ often grazes zero, so the plasmon can be many eV wide, and another zero could have counted. Its energy hasn't been tested against measurement."], "values": {"unscreened_plasma_energy_of_free_electrons_eV": 3.96, "least_unscreened_plasma_energy_over_polarisations_eV": 1.79, "polarisation_of_plasmon_and_onset": "across c", "lowest_plasmon_eV": 14.93, "interband_onset_eV": null, "reflectance_percent": {"450 nm": 35, "550 nm": 47, "633 nm": 48, "650 nm": 49}, "permittivity_at_633_nm": {"ε1": -2.1, "ε2": 11}, "interband_ε2": {"0.5 eV": 38, "0.75 eV": 29, "1 eV": 31, "1.25 eV": 17, "1.5 eV": 14, "2 eV": 11, "3 eV": 9.0, "5 eV": 5.5}, "plasmonic_quality_−ε1/ε2_at_633_nm": 0.19, "colour_CIELAB": {"L*": 73, "a*": -1, "b*": 11, "C*": 11}, "sunlight_absorbed_by_an_opaque_piece_percent": 44, "daylight_through_a_10_nm_film_percent": 41, "width_of_hyperbolic_range_eV": 0.0, "absorption_of_a_small_sphere_in_water_um2_per_um3": {"400 to 700 nm": 25, "700 to 1350 nm": 8.1}, "mean_interband_ε2_from_800_to_2500_nm": 25}, "structure": {"cell": {"a": 4.375, "c": 20.051}, "sites": [["Sr", "4e", 0, 0, 0.1272], ["Pd", "4c", 0, 0.5, 0], ["Pd", "4e", 0, 0, 0.3014], ["As", "4e", 0, 0, 0.4295], ["P", "4d", 0, 0.5, 0.25]], "relaxed_in": "r²SCAN", "starting_structure": "a calculated one, made by putting other elements into a structure from the Materials Project or the Crystallography Open Database and relaxing it with the learned potential PET-OMat"}, "ground_state": {"method": "r²SCAN", "program": "dft", "energy_above_hull_meV_per_atom": 22, "magnetic_order": "none"}, "notes_on_the_results": {"notes": ["The free electrons' plasma energy is 3.96 eV (4.7 across c and 1.8 along c). The plasmon is given for light polarised across c, where the crystal conducts best. That polarisation's ε₁ first rises through zero at 2.75 eV, but with an ε₂ of 7.0 that is too damped to count as a plasmon. The lowest zero that is sharp, or has little loss, is the plasmon at 14.93 eV.", "For light polarised across c, the ε₂ of the transitions between bands is already over 1 at 0.3 eV, the lowest energy that is looked at, so no onset is given. A clear window, in which it stays under 1 just above the plasmon, is looked for only where the plasmon lies under 5 eV.", "At 633 nm, depending on the polarisation, it reflects 51% across c and 43% along c, a contrast of 8 points.", "The absorption of a small sphere of it in water has no strong, clear peak between 0.5 and 5 eV, but rises to 51 μm² per μm³ by 5 eV. The sphere's plasmon needs ε₁ near −3.5 and a small ε₂.", "From 1.98 eV to 2.74 eV, ε₁ is negative for one polarisation and positive for another, and that is the widest of several such stretches. But to count as hyperbolic it has to be larger in size than ε₂ in both, and no such range is 0.05 eV wide. Within that stretch it comes nearest at 2.44 eV, where ε is −1.7 + 8.3i across c and 1.7 + 7.5i along c."]}, "run_times": {"this_property": ["r²SCAN single point with independent-particle optics (10 atoms, 400 k-points, 200-point k-mesh for the optics, 153 bands, k·p interpolation between the k-points): 97 s on 4 vCPUs (AMD EPYC)."]}}